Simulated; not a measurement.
{"formula": "Pd3Pb", "space_group": "Pm-3m", "property": "relaxed structure and ground state", "method": {"name": "r²SCAN-L", "program": "VASP 6.6.1", "in_general": "The crystal is relaxed with density functional theory in VASP, a plane-wave PAW code, using r²SCAN-L, a meta-GGA functional that takes the density's Laplacian in place of the orbitals' kinetic energy, with spin. DFT starts from a learned potential's guess (PET-MAD or PET-OMat) where that lies near the starting structure, and from the starting structure too where the guess goes far. A few collinear magnetic orders are tried wherever a moment survives, and the relaxation keeps the starting symmetry unless such an order lowers it. All this is at 0 K, for perfectly ordered crystals, without zero-point energy, spin–orbit coupling, a Hubbard U or long-range dispersion forces. VASP gives the energies, forces and stresses, and our own optimiser moves the atoms and the cell, with the stress corrected for the finite cutoff. With moments it converges badly in VASP at these settings. In our tests on 16 small magnets a tenth of its runs failed, and only four crystals had a result after four or more hours on 16 CPUs. Four elements that it doesn't take here converged in it to energies that seem too low by over 0.1 eV per atom, and a compound could do the same.", "caveats": ["In our tests this functional took one or more elements, which it isn't run on, to energies that seem too low by over 0.1 eV per atom. A compound could do the same."]}, "values": {"volume_Å3_per_atom": 17.33, "density_g_per_cm3": 12.61, "formation_energy_eV_per_atom": -0.294, "band_gap_eV": 0.0, "magnetic_order": "none"}, "structure": {"cell": {"a": 4.108}, "sites": [["Pd", "3c", 0, 0.5, 0.5], ["Pb", "1a", 0, 0, 0]], "relaxed_in": "r²SCAN-L", "starting_structure": "a measured one from the Crystallography Open Database", "before_relaxation": {"space_group": "Pm-3m", "cell": {"a": 4.014}, "sites": [["Pd", "3c", 0, 0.5, 0.5], ["Pb", "1a", 0, 0, 0]]}}, "measured": ["Measured at an unlisted temperature: a = 4.014 Å (Zeitschrift für Metallkunde 37, 137, 1946; COD 1538795). Cells that old were often given in kX units, and so may be 0.2% too short. The relaxed volume is 7.2% larger."], "notes_on_the_results": {"notes": ["Relaxed Pd₃Pb: space group Pm-3m, 4 atoms in the primitive cell, 17.33 Å³ per atom, 12.61 g/cm³", "Neighbours: Pd has 8 Pd at 2.90 Å and 4 Pb at 2.90 Å [cuboctahedron]. Pb has 12 Pd at 2.90 Å [cuboctahedron].", "Formation energy: −0.294 eV per atom, from fcc Pd (space group Fm-3m, ferromagnetic in r²SCAN-L, unlike the real metal) and fcc Pb (space group Fm-3m).", "Magnetism: no moments. No lower state came from starting with parallel spins.", "Band gap (r²SCAN-L): none, as the valence and conduction bands overlap, by at least 0.61 eV. The density of states at the Fermi level, averaged over about 0.1 eV, is 0.18 per eV per atom."]}, "run_times": {"this_calculation": ["VASP, r²SCAN-L single point, 3 runs (4 atoms, light settings): from 55 s (500 k-points) to 97 s (500 k-points, spin-polarised) on 4 vCPUs (AMD EPYC), summing to 3.6 min.", "The learned potential PET-OMat, finite-difference Hessian to precondition DFT's relaxation, 2 runs (4 atoms): 7 to 12 s each on 4 vCPUs (AMD EPYC).", "VASP, r²SCAN-L relaxation (4 atoms, 250 k-points, 3 steps): 2.6 min on 4 vCPUs (AMD EPYC).", "VASP, r²SCAN-L relaxation (4 atoms, 1,458 k-points, 3 steps): 3.2 min on 16 vCPUs (AMD EPYC).", "VASP, r²SCAN-L single point with band energies (4 atoms, 686 k-points, bands at 293 k-points): 6.7 min on 4 vCPUs (AMD EPYC).", "Together these used 1.7 vCPU-hours."]}}